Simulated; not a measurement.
{"material": "amorphous Si₇₉Zr₁₆Al₅ oxynitride with 46% N", "family": "silicate glasses and oxynitrides", "design": {"base": "Si", "second": "Al", "second_percent": 5, "third": "Zr", "third_percent": 16, "fourth": null, "fourth_percent": 0, "nitrogen": 46}, "nominal_atomic_percent": {"Al": 1.92, "N": 28.35, "O": 33.28, "Si": 30.32, "Zr": 6.14}, "method": "One cell of this glass, which learned potentials quenched from the melt and DFT then relaxed. One cell's values scatter about the glass's. Springs kept the hot anions from pairing. So fast a quench leaves more disorder than a real glass has, and the composition may really crystallise or unmix. VASP then calculated the cells in r²SCAN+rVV10 at one k-point, without spin. A learned potential proposes how the ions follow a strain or a field, and directions in which it slides are pinned. That can leave one cell's modulus a fifth too high. The moduli are Voigt's averages, an upper bound. Neighbours are counted within 1.32 times the cation's usual distance to its three nearest anions, and their means are over the cations. The mean bond length averages each kind of bond's median. The formation energy is from the elements' crystals and molecules, with no correction. The electrons' responses are plain r²SCAN's. The spectrum is of independent electrons on a finer mesh, with the empty bands raised by HSE06's shift. Tauc's line is fitted where α is 30,000 to 200,000 per cm, and no gap is given where it ends well below the cells' lowest transitions. The index is at 633 nm, from ε∞ in a finite field, with that spectrum's dispersion.", "check_against_measurements": {"summary": "Against measurements on dense films and bulk glasses of oxides and oxynitrides, this method's mean error, and its root-mean-square error in a change, were: density 1% low and 5% (45 cases); Young's modulus 18% low and 21% (29 cases); index 1% high and 3% (34 cases); dielectric constant κ 3% low and 37% (76 cases); Tauc gap 13% low and 23% (31 cases, and 1 with no value). Over amorphous materials of all sorts, they were 1% high and 2% for 50 bond lengths, and 1% high and 13% for 53 coordination numbers. No formation energy or thermal conductivity was compared.", "properties": {"density": {"bar": "met", "least_change_taken_as_resolved": "12%"}, "Young's modulus": {"bar": "missed, with an error in a change of 21% (23% among films), against a bar of 11% and 64% for predicting no change", "least_change_taken_as_resolved": "26%"}, "refractive index": {"bar": "missed, with an error in a change of 4.1% among films, against a bar of 3.5% and 19% for predicting no change", "least_change_taken_as_resolved": "7%"}, "dielectric constant κ": {"bar": "missed, with an error in a change of 37% (45% among films), against a bar of 15% and 90% for predicting no change", "least_change_taken_as_resolved": "45%"}, "Tauc gap": {"bar": "missed, with an error in a change of 23%, against a bar of 9% and 39% for predicting no change", "least_change_taken_as_resolved": "26%"}, "mean bond length": {"bar": "missed, with an error in a change of 2.7% among films, against a bar of 2% and 22% for predicting no change", "least_change_taken_as_resolved": "4%"}, "mean coordination number": {"bar": "missed, with an error in a change of 13% (15% among films), against a bar of 10% and 69% for predicting no change", "least_change_taken_as_resolved": "17%"}}}, "atoms_in_the_cell": {"Al": 2, "N": 28, "O": 33, "Si": 30, "Zr": 6}, "density_g_per_cm3": 3.396, "youngs_modulus_gpa": 175.556, "mean_coordination": 4.447, "mean_bond_length_angstrom": 1.81, "formation_energy_ev_per_atom": -2.12, "bulk_modulus_gpa": 111.786, "shear_modulus_gpa": 70.888, "failures": [], "structure_from_the_learned_potential": {"cubic_cell_side_angstrom": 10.549, "positions_angstrom": {"Al": [[3.53, 5.68, 6.5], [6.064, 1.274, 9.764]], "N": [[9.69, 7.602, 4.728], [0.228, 3.746, 2.264], [8.504, 8.801, 7.107], [4.598, 2.402, 4.624], [4.424, 2.921, 1.419], [8.908, 5.421, 10.38], [9.74, 9.694, 10.156], [8.794, 5.08, 5.22], [3.108, 10.21, 2.626], [8.678, 10.37, 4.14], [4.217, 0.844, 10.043], [10.098, 8.935, 2.143], [3.226, 3.28, 9.28], [5.814, 10.521, 4.077], [7.203, 10.455, 9.204], [1.056, 4.537, 10.211], [4.296, 8.387, 4.269], [7.528, 5.968, 7.605], [7.456, 2.264, 4.243], [8.599, 3.683, 7.642], [9.861, 2.074, 5.579], [6.347, 5.264, 0.787], [7.995, 3.766, 2.019], [8.732, 6.386, 2.674], [10.221, 5.791, 8.297], [7.015, 7.238, 5.222], [1.64, 1.941, 0.381], [2.393, 2.319, 3.24]], "O": [[3.665, 7.056, 7.531], [3.321, 7.515, 1.597], [0.558, 0.518, 3.636], [1.05, 6.856, 2.962], [4.976, 9.293, 1.539], [7.706, 9.971, 1.417], [5.628, 4.046, 3.149], [1.797, 9.395, 0.441], [0.553, 2.664, 8.184], [6.412, 4.126, 5.779], [2.191, 6.251, 5.398], [3.969, 1.632, 7.424], [9.279, 0.94, 7.944], [9.185, 1.281, 2.057], [0.694, 4.205, 4.688], [2.967, 4.614, 3.155], [4.095, 9.743, 7.698], [5.894, 2.689, 8.731], [5.878, 6.97, 2.825], [2.693, 0.346, 5.093], [4.573, 5.974, 4.945], [0.057, 10.036, 5.996], [6.904, 2.149, 0.578], [1.905, 0.257, 8.555], [7.075, 0.474, 6.368], [4.509, 8.09, 9.802], [0.559, 7.706, 6.883], [9.669, 2.565, 0.014], [1.93, 4.786, 7.409], [7.324, 7.975, 10.503], [6.005, 8.233, 7.56], [4.433, 4.335, 7.129], [0.428, 7.211, 0.174]], "Si": [[10.093, 0.542, 4.905], [1.711, 3.884, 8.739], [3.205, 9.13, 1.291], [9.691, 2.425, 7.229], [1.51, 3.757, 3.364], [8.055, 5.378, 1.313], [0.26, 8.765, 0.568], [3.37, 2.246, 0.149], [7.965, 10.393, 7.657], [10.548, 5.865, 9.949], [7.291, 7.54, 6.938], [8.356, 6.542, 4.397], [2.164, 0.699, 3.58], [8.95, 10.224, 2.445], [3.493, 0.452, 8.556], [6.09, 3.179, 4.527], [7.987, 9.463, 10.402], [7.265, 0.63, 4.642], [3.939, 3.1, 3.127], [4.48, 3.139, 8.124], [8.446, 2.387, 1.127], [8.684, 5.197, 8.648], [5.522, 7.188, 4.401], [6.056, 3.725, 1.506], [10.133, 7.476, 3.045], [0.58, 3.255, 0.7], [7.722, 4.644, 6.503], [9.978, 8.564, 6.187], [4.518, 8.18, 8.197], [4.705, 9.638, 3.182]], "Zr": [[2.953, 6.737, 3.576], [0.369, 0.834, 9.563], [9.3, 3.47, 3.904], [5.619, 7.287, 0.808], [4.484, 0.538, 5.679], [0.434, 5.796, 6.29]]}}, "structure_relaxed_by_dft": {"cubic_cell_side_angstrom": 10.495, "positions_angstrom": {"Al": [[3.477, 5.723, 6.539], [6.02, 1.257, 9.757]], "N": [[9.655, 7.553, 4.73], [0.214, 3.717, 2.258], [8.413, 8.764, 7.101], [4.538, 2.404, 4.604], [4.394, 2.912, 1.39], [8.886, 5.374, 10.33], [9.671, 9.606, 10.077], [8.714, 5.042, 5.181], [3.146, 10.142, 2.388], [8.649, 10.293, 4.131], [4.174, 0.809, 9.99], [10.08, 8.892, 2.118], [3.19, 3.224, 9.218], [5.778, 10.467, 4.043], [7.144, 10.403, 9.174], [1.096, 4.483, 10.182], [4.268, 8.349, 4.197], [7.52, 5.922, 7.587], [7.41, 2.25, 4.229], [8.529, 3.625, 7.589], [9.835, 2.043, 5.528], [6.324, 5.214, 0.766], [7.961, 3.752, 2.018], [8.672, 6.383, 2.67], [10.225, 5.639, 8.264], [6.955, 7.229, 5.255], [1.624, 1.877, 0.395], [2.38, 2.297, 3.172]], "O": [[3.523, 7.089, 7.64], [3.403, 7.46, 1.528], [0.578, 0.458, 3.567], [1.045, 6.8, 2.913], [5.122, 9.214, 1.522], [7.696, 9.934, 1.415], [5.592, 4.014, 3.126], [1.789, 9.337, 0.296], [0.542, 2.654, 8.135], [6.33, 4.107, 5.762], [2.159, 6.321, 5.391], [4.022, 1.707, 7.349], [9.229, 0.919, 7.897], [9.157, 1.295, 2.086], [0.704, 4.197, 4.677], [2.957, 4.6, 3.15], [4.1, 9.769, 7.6], [5.881, 2.71, 8.775], [5.871, 6.846, 2.857], [2.73, 0.262, 4.904], [4.517, 5.97, 4.992], [0.093, 9.967, 5.973], [6.85, 2.116, 0.636], [1.902, 0.318, 8.398], [7.011, 0.48, 6.345], [4.22, 8.392, 9.883], [0.48, 7.654, 6.959], [9.616, 2.523, 0.003], [1.963, 4.746, 7.325], [7.224, 7.915, 10.469], [5.919, 8.088, 7.745], [4.495, 4.498, 7.262], [0.446, 7.143, 0.178]], "Si": [[10.085, 0.512, 4.86], [1.692, 3.861, 8.67], [3.358, 9.069, 0.943], [9.647, 2.393, 7.176], [1.506, 3.731, 3.346], [8.021, 5.354, 1.308], [0.279, 8.705, 0.535], [3.334, 2.218, 0.153], [7.895, 10.352, 7.634], [0.035, 5.793, 9.915], [7.203, 7.499, 6.986], [8.289, 6.528, 4.397], [2.187, 0.642, 3.393], [8.941, 10.173, 2.44], [3.481, 0.543, 8.459], [6.037, 3.153, 4.511], [7.927, 9.393, 10.358], [7.229, 0.612, 4.611], [3.921, 3.089, 3.097], [4.499, 3.198, 8.12], [8.412, 2.374, 1.136], [8.66, 5.114, 8.611], [5.475, 7.16, 4.419], [6.034, 3.674, 1.489], [10.082, 7.444, 3.028], [0.591, 3.204, 0.703], [7.653, 4.605, 6.472], [9.9, 8.526, 6.195], [4.383, 8.247, 8.243], [4.684, 9.593, 3.09]], "Zr": [[2.931, 6.718, 3.541], [0.381, 0.783, 9.5], [9.248, 3.44, 3.893], [5.552, 7.179, 0.888], [4.458, 0.539, 5.611], [0.42, 5.782, 6.252]]}}, "run_times": ["melt and quench on the learned potential PET-MAD-S 1.6, 6 runs (99 atoms): 2,876 to 6,557 s each on 4 vCPUs (AMD EPYC, Intel Xeon).", "r²SCAN+rVV10 relaxation in VASP, 6 runs (99 atoms): 186 to 415 s each on 16 vCPUs (AMD EPYC, Intel Xeon).", "r²SCAN response to a field in VASP, 4 runs (99 atoms): 745 to 1,683 s each on 16 vCPUs (AMD EPYC, Intel Xeon).", "r²SCAN+rVV10 force constants in VASP, 4 runs (99 atoms): 307 to 394 s each on 16 vCPUs (Intel Xeon).", "r²SCAN+rVV10 elastic constants in VASP, 5 runs (99 atoms): 519 to 635 s each on 16 vCPUs (AMD EPYC, Intel Xeon).", "HSE06 levels in VASP, 4 runs (99 atoms): 101 to 178 s each on 16 vCPUs (AMD EPYC, Intel Xeon).", "r²SCAN optical spectrum in VASP, 4 runs (99 atoms): 410 to 584 s each on 16 vCPUs (AMD EPYC, Intel Xeon).", "r²SCAN+rVV10 elastic constants in VASP, with no result: 1,055 s on 16 vCPUs (AMD EPYC)."]}